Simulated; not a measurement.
{"formula": "Rb3Pb2PaSe6", "space_group": "C2/m", "property": "orbital make-up of the electronic states", "method": {"name": "r²SCAN+rVV10, with Löwdin's projections of the states", "program": "our DFT code", "known_error": "In our tests on 61 crystals, our DFT code and VASP agreed within 0.05 eV on a centre and 1 point on a share nine times in ten, but another choice of orbitals often changes a share by 10 to 60% of itself, and typically moves a centre by 0.1 eV, or by 0.3 for an early metal's d and 0.7 for a metal's p."}, "notes": ["Our DFT code projects the states on free atoms' orbitals, made orthogonal by Löwdin's method, and our own script averages over energy, so counts and shares are approximate.", "A shell's centre is the mean energy of the middle 80% of its filled states, over all its element's atoms, and its marks are the means around their 10% and 90% points. Its count includes its share of the bonds, so a formally empty shell has one too.", "Energies are from the valence-band top, and states are counted down to −12 eV, or −17 for Rb 4p, Pb 6s, Pb 6p, Pa 6d and Se 4p. A shell may have gaps between its marks, so its centre is a mean and needn't be a level. Weight in a distant band can pull a mark far out, and the centre too.", "In reality the 5f states of Pa are much changed by spin–orbit coupling and by correlation, which are left out, so their figures are only a rough guide.", "The shares of the highest filled and the lowest empty state are means over any states that are degenerate with them. Those within 0.3 eV can differ, since a flatter band nearby can outweigh that state.", "The rest of the states lies in shells that aren't named, such as most elements' outer s, or in no orbital, as between the atoms. Most metals' empty p shells aren't projected on, so their neighbours' counts and shares take in part of that weight.", "The d shell of Pa is wide enough to take in part of the neighbours' states, so its weight in the filled states can be too high.", "These states are calculated without spin–orbit coupling, which would split Pb 6p, Rb 4p and Se 4p.", "The remaining notes are on the crystal's structure and ground state.", "Few compounds of Pa have been made, so a missing competing phase is likelier than usual.", "Without spin–orbit coupling, the gap in r²SCAN+rVV10 of a compound of Pb, Bi or Po can be far wider than the real one, as it is in PbTe and Bi₂Te₃.", "With spin–orbit coupling a gap in r²SCAN+rVV10 is usually too narrow, so it needn't be nearer the real one than the gap without."], "structure": {"cell": {"a": 7.599, "b": 13.12, "c": 8.168, "beta": 107.89}, "sites": [["Rb", "2a", 0, 0, 0], ["Rb", "4g", 0, 0.323, 0], ["Pb", "4h", 0, 0.165, 0.5], ["Pa", "2d", 0, 0.5, 0.5], ["Se", "4i", 0.2648, 0, 0.7056], ["Se", "8j", 0.2196, 0.3471, 0.7011]], "relaxed_in": "r²SCAN+rVV10", "starting_structure": "a calculated one from the Alexandria database"}, "values": {"filled_shells": {"Rb 4p": {"electrons_per_atom": 6.0, "centre_eV": -10.65, "lower_mark_eV": -11.0, "upper_mark_eV": -10.5}, "Pb 6s": {"electrons_per_atom": 1.9, "centre_eV": -6.65, "lower_mark_eV": -8.6, "upper_mark_eV": -0.7}, "Pb 6p": {"electrons_per_atom": 1.6, "centre_eV": null, "lower_mark_eV": null, "upper_mark_eV": -1.4}, "Pa 6d": {"electrons_per_atom": 2.7, "centre_eV": null, "lower_mark_eV": null, "upper_mark_eV": -0.9}, "Pa 5f": {"electrons_per_atom": 1.7, "centre_eV": -0.98, "lower_mark_eV": -2.5, "upper_mark_eV": -0.3}, "Se 4p": {"electrons_per_atom": 4.7, "centre_eV": -1.58, "lower_mark_eV": -3.1, "upper_mark_eV": -0.6}}, "shares_within_0.3_eV_of_the_valence_band_top_percent": {"Se 4p": 66, "Pb 6s": 15, "Pa 5f": 14, "Pa 6d": 3, "Pb 6p": 1, "the rest": 2}, "shares_within_0.3_eV_of_the_conduction_band_bottom_percent": {"Pa 5f": 93, "Pb 6p": 3, "Se 4p": 3, "the rest": 1}, "shares_of_the_highest_filled_state_percent": {"Se 4p": 68, "Pb 6s": 16, "Pa 5f": 14, "the rest": 2}, "shares_of_the_lowest_empty_state_percent": {"Pa 5f": 96, "Pb 6p": 2, "the rest": 1}}, "ground_state": {"method": "r²SCAN+rVV10", "program": "our DFT code", "energy_above_hull_meV_per_atom": 0, "magnetic_order": "none"}, "notes_on_the_results": {"notes": ["Part of Pb 6p lies far down, among the s bands, which pull its lower mark down to −11.1 eV, and can pull its centre too, which comes out at −3.18 eV, so neither is given as a value.", "Part of Pa 6d lies far down, among the s bands, which pull its lower mark down to −12.0 eV, and can pull its centre too, which comes out at −3.64 eV, so neither is given as a value.", "The highest energy at which Rb 4p holds most of the states is −10.27 eV, and the next band begins 2.70 eV above that."]}, "run_times": {"this_property": ["Our DFT code, r²SCAN+rVV10 single point with density of states (12 atoms, 4×4×4 k-mesh, 567-point k-mesh for the density of states): 82 s on 16 vCPUs (Intel Xeon)."]}}